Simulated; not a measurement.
{"formula": "CaMg6Si2", "space_group": "P4/mmm", "property": "relaxed structure and formation energy", "method": {"name": "r²SCAN", "program": "dft", "known_error": "On alloys and other crystals with few anions or none in our tests, it missed measured formation enthalpies by 0.05 eV per atom and volumes by 1.5% on average. Its competing phases and elements may have used any of our builds. Put on one zero, their energies agreed within 0.13 meV per atom in nine of ten, but about one magnetic run in fifty ended in another state."}, "notes": ["A learned potential took the relaxation's first steps, and DFT finished it. No distortion of lower symmetry was looked for, except any that an order of spins or orbitals brings, so the crystal may be unstable against one.", "The hull is built from a list of measured and predicted phases of these elements, in the same method. Most of those were relaxed by a learned potential and then loosely by DFT, which in a few left the potential's cell as it was.", "The states at the Fermi level are averaged over about 0.1 eV.", "A label such as Mg1 counts that element's sites, in the structure's order.", "The formation energy is relative to fcc Ca, hcp Mg and diamond Si.", "Our list of phases has no other structure of this formula, so none was compared."], "values": {"formation_energy_eV_per_atom": -0.169, "energy_above_hull_meV_per_atom": 66, "cohesive_energy_eV_per_atom": 2.58, "band_gap_eV": 0.0, "states_at_fermi_level_per_eV_per_atom": 0.37, "unenhanced_sommerfeld_coefficient_mJ_per_K2_per_mol_of_atoms": 0.87, "density_g_per_cm3": 2.04, "volume_Å3_per_atom": 21.88, "magnetic_order": "none", "dimensions_of_bonding": 3, "is_polar": false, "nearest_neighbours_Å": {"Si–Si": 2.39, "Mg–Si": 2.72, "Mg–Mg": 3.09, "Ca–Si": 3.31}, "neighbours": {"Ca": "8 Si at 3.31 Å and 8 Mg at 3.56 Å", "Mg1": "12 Mg (4 at 3.09 and 8 at 3.21 Å) [cuboctahedron]", "Mg2": "12 Mg (4 at 3.09 and 8 at 3.21 Å) [cuboctahedron]", "Mg3": "2 Si at 2.72 Å (107° apart), 8 Mg (4 at 3.09 and 4 at 3.21 Å) and 2 Ca at 3.56 Å", "Si": "1 Si at 2.39 Å, 4 Mg at 2.72 Å and 4 Ca at 3.31 Å"}, "lowest_mixture_of_other_formulas": [{"formula": "Mg2Si", "space_group": "Fm-3m", "share_of_atoms": 0.333, "formation_energy_eV_per_atom": -0.204, "structure_is_from": "the Materials Project"}, {"formula": "CaMgSi", "space_group": "Pnma", "share_of_atoms": 0.333, "formation_energy_eV_per_atom": -0.503, "structure_is_from": "the Materials Project"}, {"formula": "Mg", "share_of_atoms": 0.333}], "energy_above_that_mixture_meV_per_atom": 66}, "structure": {"cell": {"a": 4.368, "c": 10.324}, "sites": [["Ca", "1a", 0, 0, 0], ["Mg", "1b", 0, 0, 0.5], ["Mg", "1d", 0.5, 0.5, 0.5], ["Mg", "4i", 0, 0.5, 0.2727], ["Si", "2h", 0.5, 0.5, 0.1159]], "relaxed_in": "r²SCAN", "before_relaxation": {"source": "a calculated one from the Alexandria database", "space_group": "P4/mmm", "cell": {"a": 4.358, "c": 10.452}, "sites": [["Ca", "1a", 0, 0, 0], ["Mg", "1b", 0, 0, 0.5], ["Mg", "1d", 0.5, 0.5, 0.5], ["Mg", "4i", 0, 0.5, 0.2733], ["Si", "2h", 0.5, 0.5, 0.1134]]}}, "notes_on_the_results": {"notes": ["No moments survive from a start with parallel spins."]}, "run_times": {"relaxation_and_ground_state": ["The learned potential PET-MAD, first guess at the structure, which DFT may not use (9 atoms): 13 s on 4 vCPUs (AMD EPYC).", "r²SCAN single point, 4 runs (9 atoms): from 6 s (192 k-points, light settings) to 14 s (432 k-points) on 4 vCPUs, summing to 45 s.", "r²SCAN relaxation (9 atoms, 196 k-points, 4 steps): 11 s on 4 vCPUs (AMD EPYC).", "r²SCAN relaxation (9 atoms, 432 k-points, 5 steps): 7 s on 16 vCPUs (AMD EPYC).", "r²SCAN single point with band energies (9 atoms, 256 k-points, bands at 115 k-points): 6 s on 16 vCPUs (Intel Xeon).", "Together these used 8.1 vCPU-minutes."]}}